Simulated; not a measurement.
{"formula": "Cu6AgGa", "space_group": "P-6m2", "property": "orbital make-up of the electronic states", "method": {"name": "r²SCAN, with Löwdin's projections of the states", "program": "our DFT code", "known_error": "In our tests on 61 crystals, our DFT code and VASP agreed within 0.05 eV on a centre and 1 point on a share nine times in ten, but another choice of orbitals often changes a share by 10 to 60% of itself, and typically moves a centre by 0.1 eV, or by 0.3 for an early metal's d and 0.7 for a metal's p."}, "notes": ["Our DFT code projects the states on free atoms' orbitals, made orthogonal by Löwdin's method, and our own script averages over energy, so counts and shares are approximate.", "A shell's centre is the mean energy of the middle 80% of its filled states, over all its element's atoms, and its marks are the means around their 10% and 90% points. Its count includes its share of the bonds, so a formally empty shell has one too.", "Energies are from the Fermi level, and states are counted down to −12 eV, or −17 for Ga 4s and Ga 4p. A shell may have gaps between its marks, so its centre is a mean and needn't be a level. Weight in a distant band can pull a mark far out, and the centre too.", "Densities of states are of both spins, and are converged to about 5%, except beside narrow peaks and in dips. Those at the Fermi level are averaged over about 0.1 eV, so beside a steep edge they take in its tail."], "caution": "Some of these results are doubtful; see the notes after them.", "values": {"filled_shells": {"Cu 3d": {"electrons_per_atom": 9.8, "centre_eV": -3.04, "lower_mark_eV": -4.5, "upper_mark_eV": -2.0}, "Ag 4d": {"electrons_per_atom": 9.8, "centre_eV": -5.45, "lower_mark_eV": -6.4, "upper_mark_eV": -2.9}, "Ga 4s": {"electrons_per_atom": 1.4, "centre_eV": -7.01, "lower_mark_eV": -9.6, "upper_mark_eV": -1.4}, "Ga 4p": {"electrons_per_atom": 2.9, "centre_eV": -3.89, "lower_mark_eV": -7.0, "upper_mark_eV": -0.6}}, "states_at_the_fermi_level_per_eV_per_atom": 0.24, "mean_states_per_eV_per_atom_in_ranges_from_the_fermi_level": {"−1.5 to 0 eV": 0.34, "−0.3 to 0 eV": 0.29, "0 to 0.3 eV": 0.23, "0 to 1.5 eV": 0.26}, "shares_at_the_fermi_level_percent": {"Cu 3d": 26, "Ga 4p": 22, "Ga 4s": 4, "Ag 4d": 2, "the rest": 46}, "states_at_the_fermi_level_per_eV_per_atom_of_its_element": {"Cu 3d": 0.085, "Ag 4d": 0.045, "Ga 4s": 0.07, "Ga 4p": 0.42}}, "structure": {"cell": {"a": 5.228, "c": 4.244}, "sites": [["Cu", "3j", 0.5016, 0.4984, 0], ["Cu", "3k", 0.827, 0.173, 0.5], ["Ag", "1a", 0, 0, 0], ["Ga", "1d", "1/3", "2/3", 0.5]], "relaxed_in": "r²SCAN", "starting_structure": "a calculated one from the Alexandria database"}, "ground_state": {"method": "r²SCAN", "program": "our DFT code", "energy_above_hull_meV_per_atom": 51, "magnetic_order": "none"}, "notes_on_the_results": {"notes": ["Within 1.5 eV of the Fermi level the density of states, per eV and atom and averaged over about 0.1 eV, is highest (0.45) at −1.40 eV. Within 1.5 eV of the Fermi level it is lowest (0.22) at +0.10 eV.", "The rest of the states lies in shells that aren't named, such as most elements' outer s, or in no orbital, as between the atoms. At the Fermi level it is so large that the named shells are a poor description. Most metals' empty p shells aren't projected on, so their neighbours' counts and shares take in part of that weight."]}, "run_times": {"this_property": ["Our DFT code, r²SCAN single point with density of states (8 atoms, 576 k-points, 3,600-point k-mesh for the density of states): 79 s on 4 vCPUs (AMD EPYC)."]}}